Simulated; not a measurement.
{"formula": "Ba3ScRu2O9", "space_group": "P-3m1", "property": "electric field gradients and quadrupole couplings", "method": {"name": "r²SCAN", "program": "dft", "known_error": "In our tests on 74 crystals, none a known magnet or with a U, 83 quadrupole couplings lay typically 10% from the measured ones, but small ones can be far off, and in four salts with nearly degenerate d orbitals Fe's Mössbauer splittings were mostly 1.6 to 3 times too large."}, "notes": ["The gradients are for atoms at rest. Vzz is the tensor's principal value of largest size. A coupling is the size of eQVzz/h, for the isotope's tabulated quadrupole moment Q (Stone, IAEA, INDC(NDS)-0833, 2021). A site's number counts its element's sites in the structure's order.", "The gradients are those of the magnetic state, whose order, uneven filling of the orbitals or slight distortion can give a site a gradient or an asymmetry that the structure's symmetry forbids. Where it makes a site's atoms differ, the largest is given. An NQR line leaves out the hyperfine field of that order, which would split it.", "The remaining notes are on the crystal's structure and ground state.", "Without a U, r²SCAN can turn an insulating oxide or halide with moments into a metal.", "r²SCAN can give a metal moments that are too large, or that the real one lacks, and can choose the wrong order."], "caution": "Some of these results are doubtful; see the notes after them.", "structure": {"cell": {"a": 5.727, "c": 7.021}, "sites": [["Ba", "1a", 0, 0, 0], ["Ba", "2d", "1/3", "2/3", 0.3311], ["Sc", "1b", 0, 0, 0.5], ["Ru", "2d", "1/3", "2/3", 0.833], ["O", "3e", 0.5, 0, 0], ["O", "6i", 0.1723, 0.8277, 0.6737]], "relaxed_in": "r²SCAN", "starting_structure": "a calculated one from the Alexandria database"}, "values": {"sites": {"Ba1": {"Vzz_1e21_V_per_m2": -0.17, "asymmetry": 0.0, "isotope": "137Ba", "quadrupole_coupling_size_MHz": 0.974, "highest_NQR_line_MHz": 0.487}, "Ba2": {"Vzz_1e21_V_per_m2": 0.25, "asymmetry": 0.0, "isotope": "137Ba", "quadrupole_coupling_size_MHz": 1.44, "highest_NQR_line_MHz": 0.72}, "Sc": {"Vzz_1e21_V_per_m2": -0.11, "asymmetry": 0.0, "Vzz_axis": "along c", "isotope": "45Sc", "quadrupole_coupling_size_MHz": 0.607, "highest_NQR_line_MHz": 0.13}, "Ru": {"Vzz_1e21_V_per_m2": null}, "O1": {"Vzz_1e21_V_per_m2": 9.55, "asymmetry": 0.0, "isotope": "17O", "quadrupole_coupling_size_MHz": 5.91, "highest_NQR_line_MHz": 1.77}, "O2": {"Vzz_1e21_V_per_m2": 7.59, "asymmetry": 0.0, "isotope": "17O", "quadrupole_coupling_size_MHz": 4.7, "highest_NQR_line_MHz": 1.41}}}, "ground_state": {"method": "r²SCAN", "program": "dft", "energy_above_hull_meV_per_atom": 6, "magnetic_order": "antiferromagnetic", "kind_of_order_is_decided_in_this_method": false}, "notes_on_the_results": {"notes": ["In 10²¹ V/m², Vzz comes out as −0.44 (asymmetry 0.00) at Ru. That isn't given as a value, since it changes much with the k-points.", "At Ba1, Ba2, O1 and O2, a coarser mesh of k-points may change the gradient by up to a quarter, or by 0.04 × 10²¹ V/m² where it is small.", "The remaining notes are on the crystal's structure and ground state.", "The magnetic order is undecided, since the lowest states are too close to rank with confidence.", "The Ru ions lie on a symmetry axis and, by a rough count from the net moment, may have their d level partly filled, and no run started from a Jahn–Teller distortion that alternates from ion to ion. So r²SCAN could have missed a gap that needs such a distortion, or an order of the orbitals or charges.", "The ground state leaves out spin–orbit coupling, which is strong on Ru, and can change or remove the moments, and with them the order and any gap."]}, "run_times": {"this_property": ["r²SCAN single point with electric field gradients, 2 runs (30 atoms, spin-polarised): 22 s (144 k-points) and 29 s (243 k-points) on 16 vCPUs (AMD EPYC)."]}}